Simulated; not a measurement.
{"formula": "Ag2V3TeS6", "space_group": "Pm", "property": "relaxed structure and formation energy", "method": {"name": "r²SCAN", "program": "dft", "known_error": "On magnetic metals in our tests, it missed measured formation enthalpies by 0.08 eV per atom and volumes by 2% on average. Its competing phases and elements may have used any of our builds. Put on one zero, their energies agreed within 0.13 meV per atom in nine of ten, but about one magnetic run in fifty ended in another state."}, "notes": ["A learned potential took the relaxation's first steps, and DFT finished it. No distortion of lower symmetry was looked for, except any that an order of spins or orbitals brings, so the crystal may be unstable against one.", "The values with spin–orbit coupling rest on a further run, with no atom moved and the spins started along c. All the others leave it out.", "The hull is built from a list of measured and predicted phases of these elements, in the same method. Most of those were relaxed by a learned potential and then loosely by DFT, which in a few left the potential's cell as it was.", "In our tests the cohesive energies of 22 transition metals missed by 0.4 eV per atom on average, and a compound carries its elements' errors in proportion.", "A label such as Ag1 counts that element's sites, in the structure's order.", "The crystal's structure is within 0.1 Å of space group Amm2.", "The formation energy is relative to fcc Ag, bcc V, trigonal Te and orthorhombic S₈."], "caution": "Some of these results are doubtful; see the notes after them.", "values": {"formation_energy_eV_per_atom": -0.837, "energy_above_hull_meV_per_atom": 0, "cohesive_energy_eV_per_atom": 4.15, "band_gap_eV": 0.0, "states_at_fermi_level_per_eV_per_atom": 0.17, "unenhanced_sommerfeld_coefficient_mJ_per_K2_per_mol_of_atoms": 0.4, "density_g_per_cm3": 5.27, "volume_Å3_per_atom": 18.08, "magnetic_order": "antiferromagnetic", "kind_of_order_is_decided_in_this_method": true, "net_moment_μB_per_formula_unit": 0.0, "formation_energy_with_spin_orbit_eV_per_atom": -0.836, "band_gap_with_spin_orbit_eV": 0.0, "states_at_fermi_level_with_spin_orbit_per_eV_per_atom": 0.17, "dimensions_of_bonding": 3, "is_polar": true, "nearest_neighbours_Å": {"V–S": 2.33, "Ag–S": 2.55, "Te–S": 2.64}, "neighbours": {"Ag1 and Ag2": "2 S at 2.55 Å (175 to 176° apart), 3 Te at 3.14 to 3.35 Å and 3 Ag at 3.19 to 3.24 Å [AgS₂Te₃ trigonal bipyramid]", "V1, V2 and V3": "6 S at 2.33 to 2.37 Å and 6 V at 3.16 to 3.35 Å [VS₆ trigonal prism]", "Te": "2 S at 2.64 Å (180° apart) and 6 Ag at 3.14 to 3.35 Å", "S1 and S2": "3 V at 2.33 to 2.36 Å and 1 Ag at 2.55 Å", "S3": "3 V (1 at 2.35, 1 at 2.36 and 1 at 2.37 Å) and 1 Te at 2.64 Å"}, "lowest_mixture_of_other_formulas": [{"formula": "V5S8", "space_group": "C2/m", "share_of_atoms": 0.542, "formation_energy_eV_per_atom": -1.2, "structure_is_from": "the Materials Project"}, {"formula": "Ag3VS4", "space_group": "Pmn2_1", "share_of_atoms": 0.333, "formation_energy_eV_per_atom": -0.497, "structure_is_from": "our own calculations"}, {"formula": "Ag2Te", "space_group": "P2_1/c", "share_of_atoms": 0.062, "formation_energy_eV_per_atom": -0.103, "structure_is_from": "our own calculations"}, {"formula": "Te", "share_of_atoms": 0.062}], "energy_above_that_mixture_meV_per_atom": -15}, "measured": ["Measured at an unlisted temperature, in space group P-62m: a = 5.535 Å and c = 8.025 Å (Nguyen et al., Inorganic Chemistry, 2013; COD 4335083). The relaxed volume is 1.9% larger. The relaxed crystal is less symmetric than the measured one: its cell's shape differs by strains of up to 0.6%, and its atoms are displaced by up to 0.10 Å.", "Measured on V3Ag2TeS6 (P-62m): volume 17.74 Å³/atom (293 K, diffraction)."], "structure": {"cell": {"a": 5.583, "b": 8.03, "c": 5.586, "beta": 119.97}, "sites": [["Ag", "1a", 0, 0, 0], ["Ag", "1a", 0.3302, 0, 0.6595], ["V", "1b", 0.0125, 0.5, 0.3503], ["V", "1b", 0.3318, 0.5, 0.0039], ["V", "1b", 0.677, 0.5, 0.6962], ["Te", "1a", 0.6735, 0, 0.351], ["S", "2c", 0.0071, 0.3175, 0.0165], ["S", "2c", 0.3413, 0.317, 0.6826], ["S", "2c", 0.6728, 0.3282, 0.3515]], "relaxed_in": "r²SCAN", "before_relaxation": {"source": "a measured one from the Crystallography Open Database", "space_group": "P-62m", "cell": {"a": 5.535, "c": 8.025}, "sites": [["Ag", "2c", "1/3", "2/3", 0], ["V", "3g", 0.3409, 0, 0.5], ["Te", "1a", 0, 0, 0], ["S", "2e", 0, 0, 0.3254], ["S", "4h", "1/3", "2/3", 0.3153]]}}, "notes_on_the_results": {"notes": ["The states at the Fermi level are averaged over about 0.1 eV. Its bands overlap so little that this average may be what gives it most of them, so they and the Sommerfeld coefficient are only rough.", "The crystal's relaxation began in space group P-62m with 12 atoms in the primitive cell, and didn't keep that symmetry.", "Through its 6 S, each V shares edges with 6 V. That count leaves out Ag and Te.", "Another structure of this formula, a measured one (COD 4335083) in space group P-62m, lies 2 meV per atom below the crystal, which counts as a tie, and has nearly the same volume.", "DFT often gives a metal weak moments that the real one lacks, so this one's may not be real.", "Against the structure on which the magnetic orders were first compared, the lowest one's relaxation strains the crystal by up to 1.1% and shifts atoms by up to 0.10 Å.", "It has no gap, as the valence and conduction bands overlap, by at least 0.12 eV.", "With spin–orbit coupling it has no gap, as the valence and conduction bands overlap by at least 0.12 eV. Without it there is none, as they overlap by at least 0.12 eV. The two overlaps come from different k-points, so a change in them needn't all be the coupling's.", "Its bands, in r²SCAN, touch or overlap only slightly, and that functional can close a real gap."]}, "run_times": {"relaxation_and_ground_state": ["r²SCAN single point, 6 runs (12 atoms): from 11 s (245 k-points, light settings) to 25 s (486 k-points) on 4 vCPUs (AMD EPYC), summing to 1.7 min.", "r²SCAN single point, 6 runs: from 15 s (24 atoms, 120 k-points, light settings) to 90 s (24 atoms, 300 k-points, spin-polarised) on 16 vCPUs (AMD EPYC), summing to 4.2 min.", "r²SCAN relaxation, 6 runs: from 14 s (12 atoms, 486 k-points, 4 steps) to 2.0 min (24 atoms, 90 k-points, spin-polarised, 13 steps) on 16 vCPUs, summing to 3.8 min.", "r²SCAN single point, 2 runs (24 atoms, 120 k-points, spin-polarised, light settings): 54 s to 3.6 min each on 16 vCPUs.", "r²SCAN single point (12 atoms, 48 k-points, spin-polarised): 48 s on 4 vCPUs (Intel Xeon).", "r²SCAN relaxation, with its SCF unconverged (24 atoms, 90 k-points, spin-polarised): 6.3 min on 16 vCPUs (AMD EPYC).", "r²SCAN relaxation (24 atoms, 90 k-points, spin-polarised, 9 steps): 48 min on 16 vCPUs (AMD EPYC).", "r²SCAN single point with band energies, 3 runs (24 atoms, 300 k-points, spin-polarised): from 96 s (bands at 10 k-points) to 3.0 min (bands at 168 k-points) on 16 vCPUs (AMD EPYC), summing to 7.0 min.", "r²SCAN single point with density of states (24 atoms, 54 k-points, 432-point k-mesh for the density of states, spin-polarised): 77 s on 16 vCPUs (AMD EPYC).", "r²SCAN+SOC single point with density of states (24 atoms, 54 k-points, 432-point k-mesh for the density of states): 24 min on 16 vCPUs (Intel Xeon).", "r²SCAN+SOC single point with band energies (24 atoms, 54 k-points, bands at 13 k-points): 8.8 min on 16 vCPUs (AMD EPYC).", "Together these used 29 vCPU-hours."]}}